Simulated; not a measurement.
{"formula": "CrH", "space_group": "P6_3/mmc", "property": "the elastic constants, and the bulk, shear and Young's moduli, in HSE06", "method": {"name": "small strains in HSE06, starting from the crystal as relaxed in HSE06", "program": "dft", "run_in": "HSE06", "in_general": "The crystal is relaxed in HSE06, with D3 dispersion if its ground state is in HSE06+D3 or has layers, chains or molecules, and strained slightly along each independent direction, in its magnetic order. Each cell's atoms are relaxed on a coarse k-mesh, and r²SCAN's change of stress on a fine one corrects for that, except in magnetic, correlated or nearly gapless insulators. The moduli are Hill's means at 0 K. The DFT code relaxes the crystal and each strained cell's atoms, and gives the stresses. Our own scripts combine them and fit the constants.", "caveats": ["Those differ slightly, which adds to the error of any difference between the runs, and can by itself fail a check."]}, "structure": {"cell": {"a": 2.924, "c": 4.746}, "sites": [["Cr", "2c", "1/3", "2/3", 0.25], ["H", "2a", 0, 0, 0]], "relaxed_in": "HSE06", "starting_structure": "a calculated one from the Alexandria database"}, "values": {"bulk_modulus_in_HSE06_in_GPa": 96, "shear_modulus_in_HSE06_in_GPa": 72, "Young's_modulus_in_HSE06_in_GPa": 172}, "notes_on_the_results": {"notes": ["The DFT code strained the relaxed crystal in HSE06. Its largest moment is 3.10 μB. Its stresses are corrected for a coarse k-mesh by runs of r²SCAN. r²SCAN has next to no gap there, so a second coarse mesh checks that correction.", "Elastic constants in GPa (atoms relaxed under strains of about 2%, x along a and y in the plane of a and b, averaged over magnetic domains): C₁₁ = 212, C₁₂ = 53.1, C₁₃ = 44.1, C₃₃ = 167, C₄₄ = 65.7.", "A polycrystal, by Hill's mean: bulk modulus 96.3 GPa, shear modulus 71.7 GPa, Young's modulus 172 GPa, Poisson's ratio 0.20.", "With 300 k-points on the coarse mesh in place of 250, the bulk and shear moduli are 96.5 and 68.5 GPa, and single strains' stiffnesses move by up to 1%.", "Held at HSE06's lattice and not its own, and with its atoms relaxed, r²SCAN gives a bulk modulus of 68.3 GPa and a shear modulus of 69.2 GPa."], "on_the_method": {"caveats": ["The DFT code strained the relaxed crystal in HSE06. Its largest moment is 3.10 μB. Its stresses are corrected for a coarse k-mesh by runs of r²SCAN.", "With 300 k-points on the coarse mesh in place of 250, the bulk and shear moduli are 96.5 and 68.5 GPa, and single strains' stiffnesses move by up to 1%."]}}, "run_times": {"this_calculation": ["r²SCAN relaxation in a fixed cell for the elastic constants, 7 runs (8 atoms, 4,186 k-points, spin-polarised): from 49 s (3 steps) to 2.8 min (5 steps) on 16 vCPUs, summing to 13 min.", "HSE06 relaxation in a fixed cell for the elastic constants, 7 runs (8 atoms, 250 k-points, spin-polarised): from 1.9 min (2 steps) to 8.8 min (3 steps) on 16 vCPUs, summing to 23 min.", "r²SCAN single point for the elastic constants, 13 runs (8 atoms, spin-polarised): from 7 s (250 k-points) to 13 s (300 k-points) on 4 vCPUs (Intel Xeon), summing to 2.0 min.", "r²SCAN single point for the elastic constants, 7 runs (8 atoms, 4,186 k-points, spin-polarised): 16 to 99 s each on 16 vCPUs, summing to 5.3 min.", "HSE06 single point for the elastic constants, 6 runs (8 atoms, 300 k-points, spin-polarised): 95 s to 9.3 min each on 16 vCPUs, summing to 24 min.", "Together these used 18 vCPU-hours."]}}